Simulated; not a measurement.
{"formula": "Zn4(P2S6)3", "space_group": "C2/m", "property": "one free layer's structure and bands, and the energy to peel it off the crystal", "method": {"name": "r²SCAN+rVV10, with HSE06 for the gap that is marked so", "program": "dft", "known_error": "In our tests its exfoliation energies lay within the wide scatter of measurements for three crystals and 35% under the one measurement for a fourth, the gaps of 11 monolayers were on average a fifth narrower than tunnelling spectra give on a substrate (which itself narrows them), and the ionisation energies of three dichalcogenides were within 0.15 eV of the usual values on a substrate, so that with the narrow gaps their affinities came out 0.4 to 0.6 eV too large, while wide-gap BN's ionisation energy was 1.5 eV too small. Those tests were all without HSE06."}, "notes": ["Here k is in the reciprocal vectors of the layer's cell.", "The layer's values leave out spin–orbit coupling.", "The layer was relaxed with about 14 Å of vacuum between its images, keeping its symmetry, and wasn't tested for distortions or unstable vibrations. Its cell is converged to about 0.3% by its stress, with any steps made between relaxations in fixed cells.", "The space group and the ground state are the bulk crystal's, as are the sizes of the errors in the later notes, though their warnings about the method hold for the layer too.", "The remaining notes are on the crystal's structure and ground state.", "The gap in r²SCAN+rVV10 is typically 20 to 30% too narrow, by our tests."], "caution": "Some of these results are doubtful; see the notes after them.", "values": {"exfoliation_energy_meV_per_Å2": 14.9, "exfoliation_energy_meV_per_atom": 51, "layer_band_gap_eV": 2.02, "layer_gap_is_direct": null, "layer_least_direct_gap_eV": 2.03, "layer_least_direct_gap_at": "Γ", "layer_band_gap_hse06_eV": 2.82, "layer_ionisation_energy_eV": 6.33, "layer_electron_affinity_eV": 4.3, "layer_magnetic_order": "none", "layer_thickness_between_outermost_nuclei_Å": 4.6, "layer_strain_when_freed_percent": {"least": -0.6, "greatest": 0.0}, "layer_spacing_in_the_crystal_Å": 6.5, "shortest_contact_between_layers_Å": 3.51}, "structure": {"free_layer": {"layer_group_in_its_standard_setting": "c2/m11", "cell": {"a": 10.469, "b": 10.469, "gamma": 119.13}, "columns": ["element", "x", "y", "height_Å"], "atoms": [["Zn", 0.292, 0.0532, -1.163], ["Zn", 0.9468, 0.708, -1.163], ["Zn", 0.0532, 0.292, 1.163], ["Zn", 0.708, 0.9468, 1.163], ["P", 0.6188, 0.3812, -1.413], ["P", 0.9698, 0.0302, -0.975], ["P", 0.277, 0.723, -0.785], ["P", 0.723, 0.277, 0.785], ["P", 0.0302, 0.9698, 0.975], ["P", 0.3812, 0.6188, 1.413], ["S", 0.4239, 0.2736, -2.298], ["S", 0.7264, 0.5761, -2.298], ["S", 0.0587, 0.9414, -2.282], ["S", 0.0837, 0.5934, -1.636], ["S", 0.4066, 0.9163, -1.636], ["S", 0.7359, 0.2641, -1.34], ["S", 0.0745, 0.2495, -1.091], ["S", 0.7505, 0.9255, -1.091], ["S", 0.3939, 0.6061, -0.706], ["S", 0.6061, 0.3939, 0.706], ["S", 0.2495, 0.0745, 1.091], ["S", 0.9255, 0.7505, 1.091], ["S", 0.2641, 0.7359, 1.34], ["S", 0.5934, 0.0837, 1.636], ["S", 0.9163, 0.4066, 1.636], ["S", 0.9414, 0.0587, 2.282], ["S", 0.2736, 0.4239, 2.298], ["S", 0.5761, 0.7264, 2.298]], "relaxed_in": "r²SCAN+rVV10"}, "bulk_crystal": {"cell": {"a": 18.169, "b": 10.608, "c": 6.531, "beta": 95.74}, "sites": [["Zn", "8j", 0.1255, 0.1738, 0.1751], ["P", "4i", 0.0241, 0, 0.8495], ["P", "4i", 0.2805, 0, 0.1228], ["P", "4i", 0.3751, 0, 0.7923], ["S", "4i", 0.0733, 0, 0.3441], ["S", "4i", 0.2583, 0, 0.7954], ["S", "4i", 0.3966, 0, 0.119], ["S", "8j", 0.0804, 0.1621, 0.829], ["S", "8j", 0.0842, 0.3498, 0.3419], ["S", "8j", 0.2474, 0.3383, 0.7469]], "relaxed_in": "r²SCAN+rVV10", "starting_structure": "a measured one from the Crystallography Open Database"}}, "ground_state": {"method": "r²SCAN+rVV10", "program": "dft", "energy_above_hull_meV_per_atom": 0, "magnetic_order": "none"}, "notes_on_the_results": {"notes": ["The layer's gap comes out indirect, with its valence top at a point near k = (0.17, −0.17) and its conduction bottom at Γ, but by under 0.1 eV, too little for the method to settle.", "In HSE06, by the DFT code, at the same positions and without spin–orbit coupling, the layer's gap is 2.82 eV, direct or nearly so. The crystal's gap in HSE06 is 2.77 eV.", "The shortest contact between the crystal's layers is P–S, which may be partly a chemical bond, unlike those in the van der Waals crystals of our tests."]}, "run_times": {"this_property": ["r²SCAN+rVV10 single point, 14 runs (28 atoms): from 8 s to 15 s (both of those: 45 k-points) on 16 vCPUs, summing to 2.5 min.", "r²SCAN+rVV10 relaxation in a fixed cell, 4 runs (28 atoms, 9 k-points, cell with vacuum): from 16 s (6 steps) to 26 s (7 steps) on 16 vCPUs, summing to 80 s.", "r²SCAN+rVV10 single point with band energies, 2 runs (28 atoms, 9 k-points, cell with vacuum): 24 s (bands at 26 k-points) and 25 s (bands at 22 k-points) on 16 vCPUs (AMD EPYC).", "HSE06 single point with band energies, 2 runs (28 atoms, bands at 2 k-points): 33 s (3 k-points, cell with vacuum) and 42 s (30 k-points) on 32 vCPUs (AMD EPYC).", "Together these used 1.9 vCPU-hours."]}}